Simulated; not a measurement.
{"formula": "Ba3Ta2Se9", "space_group": "P2_1/c", "property": "the gap and the moments in a hybrid functional", "method": {"name": "a hybrid functional, starting from the crystal as relaxed in r²SCAN+rVV10", "program": "dft", "settings": {"hybrid": "r2SCANh"}, "run_in": "r²SCANh", "as_run": ["The DFT code calculated the crystal as relaxed in r²SCAN+rVV10, with no atom moved, in r²SCANh, which has 10% exact exchange at every range, with the rest of exchange and correlation from r²SCAN."], "in_general": "Bands and any moments are made self-consistent in the hybrid from the ground state's magnetic order, with atoms held and without spin–orbit coupling. The less a crystal screens, the more exact exchange it needs. In our tests against 125 nonmagnetic solids' measured gaps, HSE06 was mostly nearer where PBE0 gave under 5 eV, which averaged 0.5 too wide. PBE0 was nearer above. Beyond 6.5 eV both fell short. The DFT code gives the levels and the moments, and our own scripts find the band edges among them."}, "notes": ["The DFT code calculated the crystal as relaxed in r²SCAN+rVV10, with no atom moved, in r²SCANh, which has 10% exact exchange at every range, with the rest of exchange and correlation from r²SCAN."], "structure": {"cell": {"a": 7.366, "b": 12.394, "c": 17.605, "beta": 97.38}, "sites": [["Ba", "4e", 0.2381, 0.0871, 0.0848], ["Ba", "4e", 0.2475, 0.0638, 0.4175], ["Ba", "4e", 0.2505, 0.7477, 0.7472], ["Ta", "4e", 0.2163, 0.0624, 0.8508], ["Ta", "4e", 0.2757, 0.0682, 0.6527], ["Se", "4e", -0.0006, 0.0232, 0.2501], ["Se", "4e", 0.0073, 0.652, 0.5808], ["Se", "4e", 0.0084, 0.1932, 0.6175], ["Se", "4e", 0.195, 0.5841, 0.0703], ["Se", "4e", 0.2467, 0.2304, 0.7553], ["Se", "4e", 0.3185, 0.5787, 0.4385], ["Se", "4e", 0.4624, 0.21, 0.8798], ["Se", "4e", 0.4954, 0.5136, 0.2566], ["Se", "4e", 0.4897, 0.1611, 0.5816]], "relaxed_in": "r²SCAN+rVV10", "starting_structure": "a measured one from the Crystallography Open Database"}, "values": {"band_gap_by_r²SCANh_in_eV": 2.02}, "notes_on_the_results": {"notes": ["Band gap (r²SCANh): 2.02 eV, direct, at Γ. r²SCAN+rVV10's own gap is 1.51 eV, and direct."]}, "run_times": {"this_calculation": ["r²SCANh single point with band energies (56 atoms, 4 k-points, bands at 2 k-points): 2.1 min on 32 vCPUs (Intel Xeon)."]}}